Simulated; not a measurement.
{"material": "Fd-3m HfW₂(111) on P6₃/mmc Ru(0001)", "family": "joints between two conductors", "design": {"substrate": "Ru", "film": "HfW2", "fit": 1}, "method": "One abrupt interface between two stoichiometric slabs in vacuum, at 0 K, with the film strained to the substrate. Indices are on the axes of each space group's standard setting. Each crystal was relaxed beforehand in r²SCAN+rVV10 in VASP. The learned potential PET-MAD ranked its faces and endings, and with D3 chose the arrangement, and but for magnetic metals and some other magnets set the film's thinning and inner displacements and each slab's far face, which DFT holds as they are. r²SCAN+rVV10 in our DFT code (PAW, 480 eV, dipole correction) relaxed up to 6 Å on each side of the interface, and the same atoms of each slab alone, for up to three pairs of endings. The values are those of the pair with the highest work of separation less the cost of its two cuts, which is the potential's less what the bare slabs gain in DFT.", "check_against_measurements": {"summary": "The works were compared with published values for 30 pairs. The 6 pairs of solid elements, whose values rest on estimated surface energies, were 0.27 J/m² off (root mean square), but the 24 of a metal on a carbide, nitride or boride, mostly measured as liquid drops and then raised by 28% (the median by which the solid metals' calculated surface energies exceed their liquids' measured surface tensions), were 1.3 J/m² too high on average, and their differences hardly beat predicting none (1.15 against 1.26 J/m²). The work functions of 41 faces, nearly all of elements, were 0.31 eV off, and 0.11 eV too low on average. Works between other compounds, and the distance, are unchecked. About a fifth of the library was added after this comparison: most of its magnets, ordered alloys and semimetals, every crystal of over 24 atoms, and those with Pr, Nd or a noble gas.", "properties": {"work of separation": {"bar": "missed, with an error in a change of 1.18 J/m², against a bar of 0.45 and 1.44 for predicting no change", "least_change_taken_as_resolved": "1.45 J/m²"}, "contact potential": {"bar": "missed, with an error in a change of 0.41 eV, against a bar of 0.30 and 0.82 for predicting no change", "least_change_taken_as_resolved": "0.45 eV"}}}, "warnings": ["Nothing tests how far the two crystals would react in time, or whether this interface could be grown. Other faces, endings or oxygen contents can give very different values."], "substrate": {"formula": "Ru", "space_group": "P6_3/mmc", "lattice_lengths_A": [2.699, 2.699, 4.267], "face": "(0001)", "cells_in_the_ending": 1, "outer_planes_before_relaxing": "Ru, Ru at 2.1 Å", "bare_work_function_eV": 5.14}, "film": {"formula": "HfW2", "space_group": "Fd-3m", "lattice_lengths_A": [7.558, 7.558, 7.558], "face": "(111)", "cells_in_the_ending": 1, "outer_planes_before_relaxing": "W₃, Hf at 1.6 Å, W at 2.2 Å, Hf at 2.7 Å", "on_the_relaxed_bare_face": "each element's outermost atom lies at a depth of 0.0 Å for W and 1.5 Å for Hf", "note": "The lattice lengths are the unstrained crystal's, and the bare levels the strained film's.", "bare_work_function_eV": 5.05}, "fit": "1 cell of HfW₂(111) on 4 of Ru(0001), with [1-10] along [11-20], in 25.2 Å² and 42 atoms; the film is strained by +1.0% and +1.0% in the plane and −0.5% along its normal", "values": {"work_of_separation_J_per_m2": 5.97, "shortest_distance_across_A": 2.65, "contact_potential_eV": -0.08}, "standard_errors": {}, "definitions": {"work_of_separation_J_per_m2": "The energy to part the interface into two relaxed slabs, with the film still strained.", "shortest_distance_across_A": "The shortest distance between an atom of the substrate and one of the film.", "contact_potential_eV": "The film's work function less the substrate's, on the bare faces that join."}, "search": ["the learned potential PET-MAD, with D3's dispersion, relaxed 48 placings of 3 pairs of endings, and has a work of separation of 5.93 J/m² for this one", "Ru ends, before relaxing and in one cell of its face, in Ru, Ru at 2.1 Å", "HfW₂ ends, before relaxing and in one cell of its face, in W₃, Hf at 1.6 Å, W at 2.2 Å, Hf at 2.7 Å"], "other_endings": ["in the same DFT with HfW₂ ending in Hf, W at 0.5 Å, Hf at 1.1 Å, W₃ at 2.7 Å, which ranks 0.46 J/m² behind: contact potential −1.44 eV and work of separation 5.52 J/m², with a bare work function of 3.70 eV for HfW₂ and Hf–Ru nearest across (its joined cell's furthest atom, of Ru, moved 0.33 Å)", "in the same DFT with HfW₂ ending in Hf, W₃ at 1.6 Å, which ranks 1.71 J/m² behind: contact potential −2.11 eV and work of separation 4.53 J/m², with a bare work function of 3.03 eV for HfW₂ and Hf–Ru nearest across (its joined cell's furthest atom, of Hf, moved 0.60 Å)"], "bonding": "shortest distance across 2.65 Å (W–Ru, the film's atom first); contacts within 1.17 times their covalent radii and 0.7 Å of both atoms' shortest: W–Ru 35.7 per nm² at 2.65–2.74 Å", "structure": {"cell_A": [[5.398, 0.0, 0.0], [-2.699, 4.675, 0.0], [0.0, 0.0, 38.4]], "symbols": "Ru Ru Ru Ru Ru Ru Ru Ru Ru Ru Ru Ru Ru Ru Ru Ru Ru Ru Ru Ru Ru Ru Ru Ru Hf W Hf W W W Hf W Hf W W W Hf W Hf W W W", "substrate_atoms": 24, "positions_from_the_learned_potential_A": [[0.0, 1.56, 7.25], [1.35, 0.78, 9.3], [-0.0, 1.56, 11.46], [1.34, 0.78, 13.57], [0.0, 1.55, 15.72], [1.39, 0.81, 17.82], [-1.35, 3.89, 7.25], [0.0, 3.12, 9.3], [-1.35, 3.89, 11.46], [-0.0, 3.12, 13.59], [-1.36, 3.9, 15.72], [-0.01, 3.12, 17.83], [2.7, 1.56, 7.25], [4.05, 0.78, 9.3], [2.7, 1.56, 11.46], [4.05, 0.77, 13.57], [2.7, 1.56, 15.67], [4.01, 0.8, 17.8], [1.35, 3.89, 7.25], [2.7, 3.12, 9.3], [1.35, 3.89, 11.46], [2.7, 3.12, 13.57], [1.36, 3.9, 15.72], [2.69, 3.07, 17.82], [2.66, 1.57, 31.15], [5.36, 0.01, 30.73], [-0.03, 3.13, 30.23], [1.31, 0.79, 28.65], [2.66, 3.12, 28.65], [4.01, 0.79, 28.64], [-0.04, 3.13, 27.02], [2.66, 1.57, 26.48], [5.36, 0.01, 25.93], [4.01, 2.34, 24.3], [2.66, 0.01, 24.3], [1.31, 2.34, 24.3], [5.36, 0.01, 22.67], [-0.04, 3.13, 22.15], [2.66, 1.57, 21.55], [1.34, 3.93, 20.0], [-0.04, 1.54, 20.0], [-1.41, 3.92, 20.0]], "relaxed_positions_A": [[0.0, 1.56, 7.25], [1.35, 0.78, 9.3], [-0.0, 1.56, 11.46], [1.34, 0.79, 13.57], [-0.01, 1.54, 15.72], [1.36, 0.8, 17.83], [-1.35, 3.89, 7.25], [0.0, 3.12, 9.3], [-1.35, 3.89, 11.46], [-0.01, 3.12, 13.61], [-1.37, 3.91, 15.71], [-0.01, 3.12, 17.78], [2.7, 1.56, 7.25], [4.05, 0.78, 9.3], [2.7, 1.56, 11.46], [4.04, 0.79, 13.58], [2.69, 1.56, 15.69], [4.0, 0.8, 17.85], [1.35, 3.89, 7.25], [2.7, 3.12, 9.3], [1.35, 3.89, 11.46], [2.69, 3.12, 13.57], [1.36, 3.91, 15.72], [2.69, 3.09, 17.83], [2.71, 1.55, 31.13], [5.41, -0.01, 30.72], [0.01, 3.11, 30.21], [1.36, 0.77, 28.63], [2.71, 3.11, 28.63], [4.06, 0.77, 28.63], [0.01, 3.11, 27.0], [2.7, 1.55, 26.46], [5.4, -0.01, 25.91], [4.05, 2.33, 24.29], [2.7, -0.01, 24.29], [1.36, 2.33, 24.29], [5.4, -0.01, 22.68], [0.01, 3.1, 22.14], [2.71, 1.55, 21.54], [1.39, 3.9, 20.0], [0.01, 1.51, 20.0], [-1.38, 3.9, 20.0]], "largest_force_eV_per_A": 0.023}, "run_times": ["structure search with the learned potential PET-MAD and D3 (42 atoms): 73 s on 16 vCPUs (Intel Xeon).", "r²SCAN+rVV10 relaxation of a slab in our DFT code, 7 runs (18 to 42 atoms): 44 to 247 s each on 16 vCPUs (AMD EPYC).", "r²SCAN+rVV10 single point of a slab in our DFT code, 7 runs (18 to 42 atoms): 26 to 174 s each on 16 vCPUs (AMD EPYC)."]}